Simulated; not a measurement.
{"formula": "SrMgAu2Ge", "space_group": "Imm2", "property": "plasma frequency and Fermi velocity", "method": {"name": "r²SCAN", "program": "The DFT code and BoltzTraP2 26.3.1", "known_error": "In our tests on 28 metals, its plasma frequencies missed the measured ones by 13% in the median and were mostly too high, most of all in the magnets Fe and FeSn, at 1.7 and 2.6 times the measured."}, "notes": ["BoltzTraP2 interpolated the bands from 306 irreducible k-points. The sums over the Fermi surface are at 300 K, without spin–orbit coupling. The plasma frequency is Drude's, unscreened. All electrons are taken to have one mean free path λ, which isn't calculated. Correlations that make electrons heavier are left out."], "structure": {"cell": {"a": 4.161, "b": 4.473, "c": 11.928}, "sites": [["Sr", "2a", 0, 0, 0], ["Mg", "2b", 0, 0.5, 0.2517], ["Au", "2a", 0, 0, 0.6017], ["Au", "2b", 0, 0.5, 0.7572], ["Ge", "2a", 0, 0, 0.3863]], "relaxed_in": "r²SCAN", "starting_structure": "a calculated one from the Alexandria database"}, "values": {"plasma_frequency_eV": 5.08, "rms_fermi_velocity_1e5_m_per_s": 6.94, "resistivity_times_mean_free_path_1e-16_ohm_m2": 14.2, "lowest_plasma_frequency_eV": 3.6, "highest_plasma_frequency_eV": 5.75, "resistivity_times_mean_free_path_along_best_axis_1e-16_ohm_m2": 10.6, "resistivity_times_mean_free_path_along_worst_axis_1e-16_ohm_m2": 23.5}, "ground_state": {"method": "r²SCAN", "program": "dft", "energy_above_hull_meV_per_atom": 87, "magnetic_order": "none"}, "notes_on_the_results": {"notes": ["The plasma frequency is 5.75 eV along a, 5.60 along c and 3.60 along b, with a root mean square of 5.08. On their own k-mesh, these sums have 0.45 states per eV and atom at the Fermi level.", "The resistivity times λ is 10.6 × 10⁻¹⁶ Ω m² along a, 13.4 along c and 23.5 along b, with a harmonic mean of 14.2."]}, "run_times": {"this_property": ["r²SCAN single point with band energies, 3 runs (5 atoms, 400 k-points): from 24 s (bands at 130 k-points) to 58 s (bands at 306 k-points) on 4 vCPUs (Intel Xeon), summing to 2.1 min.", "BoltzTraP2, band interpolation and Boltzmann transport, 2 runs (5 atoms, 4 bands): 9 s (130 irreducible k-points) and 10 s (306 irreducible k-points) on 4 vCPUs (Intel Xeon).", "Together these used 9.5 vCPU-minutes."]}}